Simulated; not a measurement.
{"material": "amorphous Ti₀.₉Mg₀.₁O₁.₉ on GaN", "family": "amorphous insulators on GaN and silicon carbide", "design": {"channel": "GaN", "host": "Ti", "guest": "Mg", "share": 0.1, "nitrogen": 0}, "what": "one cell of amorphous Ti₀.₉Mg₀.₁O₁.₉", "formula": "Mg4Ti33O70", "method": "Quenched from the melt with the learned potential PET-MAD, which also gave the vibrations, and relaxed with its cell in r²SCAN (our DFT code). The gap with vibrations is from one snapshot, so its difference from the gap at rest is noisy. A gap is at Γ. It passes over one filled level for every 20 anions, and up to as many empty ones that are spread over fewer than ten atoms. The number of empty levels that are passed over is 0 in r²SCAN, 0 in HSE06, and in dielectric-dependent PBE0 0 at rest and 2 in the snapshot. So those four gaps may not all end on the same level. With no empty level passed over in each, and the same filled ones, the gaps would be 3.49, 4.70, 5.40 and 5.05 eV. Our DFT code is version 0.2.0, and VASP is version 6.6.1, in our patched build r10. PET-MAD gives forces in two ways, as the gradient of its energy and by a quicker direct prediction, which needn't agree with it. This cell was quenched with the gradient, and the glasses in the method's own check against measurements with the direct forces. The optical permittivity is from r²SCAN in VASP.", "check_against_measurements": {"summary": "Barriers for holes were compared with 18 photoemission values from three groups, mostly of simple oxides on GaN. A change of insulator within one group's values was 0.63 eV off, against 1.03 eV for predicting no change, but among the metal oxides alone it was hardly better than predicting no change. Barriers for electrons failed the same check (1.6 eV off, no better than no change), and oxynitrides, the interface's own dipole and the other properties are unchecked.", "properties": {"barrier for holes": {"bar": "missed, with an error in a change of 0.63 eV, where 0.5 was allowed and predicting no change gives 1.03", "least_change_taken_as_resolved": "0.65 eV"}}, "failed": {"barrier for electrons": "an error in a change of 1.63 eV, against a bar of 0.50 and 1.60 for predicting no change"}}, "known_limit": "Against 12 measured cases on GaN and SiC, ten of this method's conduction edges were within about 0.8 eV, as often high as low. MgO's was about 3 eV too low, and that of an oxide of Al and Ti 1.5 eV too high. So a change in the barrier for electrons between insulators was no better than predicting none.", "caveats": ["By our own rule, a cell is partly crystallised if its cations' strongest Bragg peak is over half a perfect crystal's. Glassy ones have 0.15 to 0.4 of it, and some lie between.", "The hybrid's gaps of these glasses can miss those of real films by about 2 eV either way. Silica's is 9.9 eV against a measured 8.9 (Afanas'ev and Stesmans, 2000), and MgO's barriers on GaN are 2.3 eV for holes and 0.1 for electrons, against a measured 1.2 and 2.8 (Supardan and colleagues, 2019)."], "quench_ps": 13.8, "partly_crystallised": false, "density_g_cm3": 3.079, "optical_permittivity_zz": 4.104, "gap_ev": {"r2scan": 3.491, "hse06": 4.696, "dielectric_dependent_pbe0": 5.402, "dielectric_dependent_pbe0_with_vibrations": 5.197}, "cations": {"Mg": {"anions_around": 5.0, "median_bond_angstrom": 2.07}, "Ti": {"anions_around": 4.818, "median_bond_angstrom": 1.861}}, "largest_force_left_ev_angstrom": 0.041, "structure_from_learned_potential": {"lattice_angstrom": [[11.487, 0.0, 0.0], [0.0, 11.487, 0.0], [0.0, 0.0, 11.487]], "sites_fractional": [["Ti", 0.3998, 0.2733, 0.8639], ["Ti", 0.1065, 0.6761, 0.5824], ["Mg", 0.825, 0.3686, 0.1062], ["O", 0.7188, 0.2163, 0.4032], ["O", 0.4829, 0.7328, 0.3312], ["Ti", 0.3387, 0.716, 0.749], ["O", 0.2498, 0.8798, 0.7275], ["Ti", 0.6389, 0.7603, 0.3462], ["O", 0.228, 0.8957, 0.0677], ["O", 0.1219, 0.4306, 0.3594], ["O", 0.6294, 0.5997, 0.662], ["Ti", 0.5672, 0.0564, 0.004], ["O", 0.6294, 0.3751, 0.7043], ["Ti", 0.0119, 0.4066, 0.5926], ["O", 0.5472, 0.9255, 0.9238], ["O", 0.3489, 0.7858, 0.893], ["O", 0.607, 0.8848, 0.2465], ["O", 0.016, 0.1758, 0.8425], ["O", 0.2209, 0.0566, 0.8993], ["Ti", 0.6403, 0.285, 0.565], ["O", 0.8063, 0.3161, 0.9339], ["Ti", 0.7737, 0.6568, 0.9652], ["O", 0.0942, 0.5117, 0.1476], ["O", 0.5312, 0.5059, 0.1235], ["O", 0.4429, 0.3101, 0.2064], ["Ti", 0.1789, 0.4158, 0.061], ["Ti", 0.776, 0.8912, 0.1511], ["Ti", 0.595, 0.7671, 0.6556], ["O", 0.5612, 0.1214, 0.2828], ["Mg", 0.3622, 0.6369, 0.4137], ["Ti", 0.0804, 0.8501, 0.1153], ["O", 0.0025, 0.5615, 0.5725], ["O", 0.9268, 0.3854, 0.7234], ["O", 0.4955, 0.2244, 0.5611], ["O", 0.9416, 0.3169, 0.4818], ["O", 0.9159, 0.8776, 0.0892], ["Ti", 0.7151, 0.1439, 0.2433], ["O", 0.8319, 0.5739, 0.0888], ["O", 0.6913, 0.0386, 0.1033], ["Ti", 0.393, 0.5841, 0.1353], ["Ti", 0.2298, 0.8976, 0.9108], ["O", 0.4474, 0.6044, 0.8107], ["O", 0.4742, 0.1912, 0.0291], ["O", 0.7897, 0.7695, 0.2596], ["Ti", 0.1902, 0.2919, 0.3304], ["Ti", 0.1214, 0.5832, 0.2902], ["O", 0.0188, 0.7894, 0.6596], ["Ti", 0.5399, 0.3499, 0.0916], ["O", 0.3021, 0.5761, 0.2631], ["O", 0.257, 0.2829, 0.9398], ["Ti", 0.9621, 0.8114, 0.8054], ["O", 0.4892, 0.535, 0.4789], ["O", 0.0485, 0.3574, 0.9757], ["O", 0.666, 0.5568, 0.9025], ["O", 0.8214, 0.4422, 0.2656], ["Ti", 0.2081, 0.9968, 0.333], ["Ti", 0.43, 0.1495, 0.2042], ["O", 0.2109, 0.3124, 0.173], ["O", 0.421, 0.0002, 0.5793], ["O", 0.966, 0.616, 0.3304], ["O", 0.319, 0.8919, 0.2983], ["O", 0.1103, 0.7266, 0.1916], ["O", 0.4409, 0.7577, 0.6322], ["Ti", 0.945, 0.3163, 0.8628], ["O", 0.7185, 0.4187, 0.4884], ["Ti", 0.8337, 0.604, 0.2537], ["Ti", 0.4477, 0.8567, 0.2094], ["O", 0.2491, 0.1485, 0.6525], ["O", 0.0754, 0.9584, 0.2455], ["O", 0.8723, 0.2349, 0.2345], ["O", 0.6215, 0.9429, 0.6745], ["O", 0.2989, 0.1252, 0.2907], ["Ti", 0.2941, 0.2914, 0.6052], ["O", 0.8335, 0.0235, 0.2592], ["Ti", 0.1294, 0.1726, 0.9518], ["Mg", 0.5199, 0.7571, 0.9423], ["O", 0.4501, 0.9978, 0.1244], ["Ti", 0.8263, 0.3318, 0.3799], ["O", 0.6458, 0.7728, 0.8082], ["Ti", 0.6338, 0.5593, 0.4988], ["O", 0.2968, 0.3015, 0.4487], ["O", 0.442, 0.737, 0.0993], ["O", 0.2143, 0.6384, 0.6932], ["O", 0.7058, 0.7834, 0.0328], ["Ti", 0.6877, 0.9388, 0.8199], ["O", 0.6843, 0.1653, 0.6533], ["O", 0.6748, 0.2824, 0.1407], ["Ti", 0.2695, 0.9949, 0.6183], ["O", 0.8447, 0.9168, 0.8083], ["O", 0.3774, 0.3557, 0.7337], ["O", 0.0832, 0.164, 0.3363], ["O", 0.4646, 0.1415, 0.7906], ["O", 0.6582, 0.7515, 0.5059], ["O", 0.6876, 0.6023, 0.3432], ["O", 0.0785, 0.8387, 0.918], ["Mg", 0.6791, 0.2571, 0.8271], ["O", 0.1887, 0.6673, 0.445], ["O", 0.305, 0.5129, 0.0276], ["Ti", 0.5275, 0.0903, 0.6548], ["O", 0.0461, 0.1268, 0.0838], ["O", 0.5295, 0.3653, 0.9119], ["O", 0.8914, 0.6834, 0.8623], ["Ti", 0.9823, 0.106, 0.2268], ["O", 0.6754, 0.0921, 0.8807], ["O", 0.1868, 0.9692, 0.4862], ["Ti", 0.5692, 0.5038, 0.792], ["O", 0.1578, 0.3672, 0.6285]]}, "structure_after_r2scan": {"lattice_angstrom": [[11.281, 0.128, 0.185], [0.128, 11.704, -0.329], [0.185, -0.329, 11.439]], "sites_fractional": [["Ti", 0.3945, 0.2752, 0.8666], ["Ti", 0.1006, 0.6781, 0.5835], ["Mg", 0.8381, 0.3481, 0.107], ["O", 0.7297, 0.2169, 0.4092], ["O", 0.487, 0.7393, 0.3265], ["Ti", 0.3448, 0.711, 0.7311], ["O", 0.256, 0.8749, 0.7231], ["Ti", 0.6466, 0.7622, 0.3348], ["O", 0.2417, 0.8889, 0.0633], ["O", 0.1274, 0.4395, 0.3616], ["O", 0.6475, 0.6121, 0.6406], ["Ti", 0.5698, 0.0563, 0.0152], ["O", 0.6277, 0.3821, 0.7036], ["Ti", 0.9911, 0.4179, 0.612], ["O", 0.5516, 0.9273, 0.9267], ["O", 0.3652, 0.7753, 0.8788], ["O", 0.6135, 0.8834, 0.2417], ["O", 0.012, 0.177, 0.8366], ["O", 0.2197, 0.0442, 0.8935], ["Ti", 0.6457, 0.2807, 0.5596], ["O", 0.7979, 0.3073, 0.9359], ["Ti", 0.7767, 0.6532, 0.9659], ["O", 0.088, 0.5098, 0.154], ["O", 0.5263, 0.4962, 0.1299], ["O", 0.4414, 0.3073, 0.229], ["Ti", 0.173, 0.4052, 0.0662], ["Ti", 0.7834, 0.8893, 0.1509], ["Ti", 0.6, 0.7852, 0.6382], ["O", 0.5652, 0.1198, 0.2952], ["Mg", 0.3654, 0.6494, 0.4083], ["Ti", 0.0927, 0.8451, 0.1156], ["O", 0.994, 0.5666, 0.582], ["O", 0.8973, 0.3983, 0.7389], ["O", 0.5029, 0.22, 0.5511], ["O", 0.9431, 0.3297, 0.4855], ["O", 0.9275, 0.8756, 0.0866], ["Ti", 0.7182, 0.1416, 0.2471], ["O", 0.8341, 0.5704, 0.0818], ["O", 0.7005, 0.0362, 0.1044], ["Ti", 0.3923, 0.5818, 0.1244], ["Ti", 0.2398, 0.8887, 0.9052], ["O", 0.4397, 0.5836, 0.7625], ["O", 0.4667, 0.1837, 0.0493], ["O", 0.7994, 0.7649, 0.2486], ["Ti", 0.1843, 0.2952, 0.338], ["Ti", 0.1246, 0.5866, 0.2936], ["O", 0.0158, 0.7966, 0.6652], ["Ti", 0.5353, 0.3392, 0.1051], ["O", 0.3052, 0.5835, 0.2581], ["O", 0.2428, 0.2735, 0.9423], ["Ti", 0.9619, 0.8108, 0.8148], ["O", 0.4886, 0.5448, 0.4682], ["O", 0.0248, 0.3523, 0.9953], ["O", 0.6441, 0.5878, 0.9006], ["O", 0.8418, 0.4396, 0.2622], ["Ti", 0.2084, 0.9996, 0.3423], ["Ti", 0.4313, 0.1491, 0.2197], ["O", 0.2077, 0.3103, 0.1779], ["O", 0.4162, 0.0038, 0.5763], ["O", 0.9676, 0.6251, 0.3381], ["O", 0.3179, 0.8918, 0.3011], ["O", 0.1174, 0.7241, 0.1877], ["O", 0.4466, 0.7589, 0.6134], ["Ti", 0.9385, 0.3165, 0.8655], ["O", 0.7144, 0.4198, 0.4795], ["Ti", 0.8457, 0.599, 0.2461], ["Ti", 0.4508, 0.854, 0.207], ["O", 0.2324, 0.1474, 0.6689], ["O", 0.0817, 0.9589, 0.2479], ["O", 0.8739, 0.229, 0.2327], ["O", 0.6251, 0.9522, 0.6664], ["O", 0.295, 0.1269, 0.3038], ["Ti", 0.2652, 0.2893, 0.625], ["O", 0.8369, 0.0216, 0.2626], ["Ti", 0.1239, 0.1612, 0.9455], ["Mg", 0.5366, 0.7601, 0.9395], ["O", 0.4545, 0.9958, 0.1351], ["Ti", 0.8335, 0.3355, 0.3775], ["O", 0.6446, 0.7845, 0.7895], ["Ti", 0.6364, 0.5616, 0.4784], ["O", 0.2762, 0.2983, 0.4691], ["O", 0.4488, 0.7325, 0.0933], ["O", 0.21, 0.641, 0.6871], ["O", 0.712, 0.7857, 0.0284], ["Ti", 0.6858, 0.9466, 0.8168], ["O", 0.6861, 0.172, 0.6558], ["O", 0.6755, 0.2763, 0.1502], ["Ti", 0.2642, 0.9962, 0.6263], ["O", 0.845, 0.9197, 0.8241], ["O", 0.3644, 0.3485, 0.739], ["O", 0.0761, 0.1707, 0.3377], ["O", 0.4619, 0.1451, 0.7848], ["O", 0.673, 0.7629, 0.4912], ["O", 0.6915, 0.6018, 0.3259], ["O", 0.0897, 0.8287, 0.9166], ["Mg", 0.6671, 0.2596, 0.8284], ["O", 0.1872, 0.6737, 0.4446], ["O", 0.3037, 0.4944, 0.0259], ["Ti", 0.5279, 0.0948, 0.6459], ["O", 0.0473, 0.1176, 0.0809], ["O", 0.526, 0.3439, 0.9265], ["O", 0.8941, 0.6811, 0.8587], ["Ti", 0.9859, 0.1001, 0.227], ["O", 0.6671, 0.0967, 0.8836], ["O", 0.18, 0.9749, 0.495], ["Ti", 0.5874, 0.5277, 0.7604], ["O", 0.1298, 0.3697, 0.6647]]}, "run_times": ["r²SCAN and HSE06 on the channel's crystal in our DFT code (4 atoms): 11 s on 16 vCPUs (Intel Xeon).", "melt and quench of the insulator on the channel with PET-MAD, 10 runs (290 atoms): 891 to 1,621 s each on 16 vCPUs (AMD EPYC, Intel Xeon).", "r²SCAN relaxation of the stack in our DFT code, 10 runs (380 atoms): 381 to 941 s each on 16 vCPUs (AMD EPYC, Intel Xeon).", "melt, quench and vibrations of the glass with PET-MAD, on its energy's gradient, 6 runs (107 atoms): 3,519 to 4,189 s each on 4 vCPUs (AMD EPYC).", "r²SCAN relaxation of the glass in our DFT code, 6 runs (107 atoms): 261 to 905 s each on 16 vCPUs (AMD EPYC, Intel Xeon).", "levels of the glass in our DFT code, once with HSE06 and twice with dielectric-dependent PBE0, 6 runs (107 atoms): 332 to 819 s each on 16 vCPUs (AMD EPYC, Intel Xeon)."]}